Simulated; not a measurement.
{"formula": "TlHgZrF7", "space_group": "Cmcm", "property": "orbital make-up of the electronic states", "method": {"name": "r²SCAN, with Löwdin's projections of the states", "program": "our DFT code", "known_error": "In our tests on 61 crystals, our DFT code and VASP agreed within 0.05 eV on a centre and 1 point on a share nine times in ten, but another choice of orbitals often changes a share by 10 to 60% of itself, and typically moves a centre by 0.1 eV, or by 0.3 for an early metal's d and 0.7 for a metal's p."}, "notes": ["Our DFT code projects the states on free atoms' orbitals, made orthogonal by Löwdin's method, and our own script averages over energy, so counts and shares are approximate.", "A shell's centre is the mean energy of the middle 80% of its filled states, over all its element's atoms, and its marks are the means around their 10% and 90% points. Its count includes its share of the bonds, so a formally empty shell has one too.", "What a shell has below the lowest energy that is counted, as in the 2s bands of N, O and F, is left out, so its count can be short.", "Energies are from the valence-band top, and states are counted down to −12 eV, or −17 for Tl 6s and Hg 5d. A shell may have gaps between its marks, so its centre is a mean and needn't be a level. Weight in a distant band can pull a mark far out, and the centre too.", "The shares of the highest filled and the lowest empty state are means over any states that are degenerate with them. Those within 0.3 eV can differ, since a flatter band nearby can outweigh that state.", "These states are calculated without spin–orbit coupling, which would split Hg 5d and Tl 6p.", "The remaining notes are on the crystal's structure and ground state.", "The gap of a halide in r²SCAN is typically 25 to 35% too narrow, by our tests.", "With spin–orbit coupling a gap in r²SCAN is usually too narrow, so it needn't be nearer the real one than the gap without."], "caution": "Some of these results are doubtful; see the notes after them.", "structure": {"cell": {"a": 6.909, "b": 11.154, "c": 8.723}, "sites": [["Tl", "4a", 0, 0, 0], ["Hg", "4c", 0, 0.3101, 0.25], ["Zr", "4c", 0, 0.697, 0.25], ["F", "4c", 0, 0.5149, 0.25], ["F", "8f", 0, 0.2881, 0.5204], ["F", "8g", 0.1759, 0.8535, 0.25], ["F", "8g", 0.2084, 0.1436, 0.25]], "relaxed_in": "r²SCAN", "starting_structure": "a calculated one from the Open Quantum Materials Database"}, "values": {"filled_shells": {"Tl 6s": {"electrons_per_atom": 1.9, "centre_eV": -1.25, "lower_mark_eV": -3.6, "upper_mark_eV": -0.1}, "Tl 6p": {"electrons_per_atom": 0.3, "centre_eV": -2.44, "lower_mark_eV": -4.0, "upper_mark_eV": -1.3}, "Hg 5d": {"electrons_per_atom": 9.9, "centre_eV": -3.21, "lower_mark_eV": -4.7, "upper_mark_eV": -0.7}, "Zr 4d": {"electrons_per_atom": 1.5, "centre_eV": -3.32, "lower_mark_eV": -4.7, "upper_mark_eV": -1.8}, "F 2p": {"electrons_per_atom": 5.6, "centre_eV": -2.27, "lower_mark_eV": -4.2, "upper_mark_eV": -0.8}}, "shares_within_0.3_eV_of_the_valence_band_top_percent": {"F 2p": 62, "Tl 6s": 23, "Hg 5d": 13, "the rest": 1}, "shares_within_0.3_eV_of_the_conduction_band_bottom_percent": {"F 2p": 14, "Tl 6p": 9, "Zr 4d": 5, "Tl 6s": 1, "the rest": 70}, "shares_of_the_highest_filled_state_percent": {"F 2p": 52, "Tl 6s": 40, "Hg 5d": 7, "the rest": 1}, "shares_of_the_lowest_empty_state_percent": {"Tl 6p": 11, "Zr 4d": 11, "F 2p": 9, "the rest": 70}}, "ground_state": {"method": "r²SCAN", "program": "our DFT code", "energy_above_hull_meV_per_atom": 14, "magnetic_order": "none"}, "notes_on_the_results": {"notes": ["The rest of the states lies in shells that aren't named, such as most elements' outer s, or in no orbital, as between the atoms. At the conduction-band bottom it is so large that the named shells are a poor description. Most metals' empty p shells aren't projected on, so their neighbours' counts and shares take in part of that weight."]}, "run_times": {"this_property": ["Our DFT code, r²SCAN single point with density of states (20 atoms, 75 k-points, 700-point k-mesh for the density of states): 14 s on 16 vCPUs (AMD EPYC)."]}}